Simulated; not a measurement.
{"formula": "Rb2Re3Se6", "space_group": "C2/c", "property": "Bader charges", "method": {"name": "r²SCAN+rVV10, with Bader's analysis of the density", "program": "our DFT code", "known_error": "In our tests on over 100 crystals, our DFT code's and VASP's mean charges of an element differed by 0.01 e in the median, and by about 0.3 e at most, in perchlorates, where our DFT code's match a calculation with all the electrons."}, "notes": ["Sites are numbered by element in the order of the structure's list, and are given only where an element's atoms differ by 0.05 e or more.", "A Bader charge is not an oxidation state: in a salt it's usually smaller, and in an alloy it also counts how the atoms share the space.", "Our own script averages the atoms' charges, and gives any maximum of the density on a bond between two like atoms of a non-metal or metalloid to those atoms.", "The values leave out spin–orbit coupling.", "The remaining notes are on the crystal's structure and ground state.", "The gap in r²SCAN+rVV10 is typically 20 to 30% too narrow, by our tests."], "structure": {"cell": {"a": 17.619, "b": 10.094, "c": 12.435, "beta": 91.3}, "sites": [["Rb", "4e", 0, 0.1258, 0.25], ["Rb", "4e", 0, 0.7241, 0.25], ["Rb", "8f", 0.1096, 0.2456, 0.0187], ["Re", "8f", 0.1604, 0.3433, 0.4765], ["Re", "8f", 0.2096, 0.1737, 0.6228], ["Re", "8f", 0.2114, 0.111, 0.4163], ["Se", "8f", 0.0339, 0.4634, 0.4207], ["Se", "8f", 0.0866, 0.1299, 0.5168], ["Se", "8f", 0.1502, 0.0774, 0.7978], ["Se", "8f", 0.163, 0.4035, 0.6727], ["Se", "8f", 0.1672, 0.2826, 0.2799], ["Se", "8f", 0.24, 0.4539, 0.9376]], "relaxed_in": "r²SCAN+rVV10", "starting_structure": "a calculated one from the Materials Project"}, "values": {"mean_charges_e": {"Rb": 0.8, "Re": 0.75, "Se": -0.64}, "charges_of_unlike_sites_e": {"Se1": -0.54, "Se2": -0.71, "Se3": -0.89, "Se4": -0.53, "Se5": -0.58, "Se6": -0.6}, "mean_basin_volumes_Å3": {"Rb": 26.5, "Re": 14.4, "Se": 30.0}}, "ground_state": {"method": "r²SCAN+rVV10", "program": "our DFT code", "energy_above_hull_meV_per_atom": 0, "magnetic_order": "none"}, "run_times": {"this_property": ["Our DFT code, r²SCAN+rVV10 single point with Bader charges (44 atoms, 36 k-points): 75 s on 16 vCPUs (Intel Xeon)."]}}